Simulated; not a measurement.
{"formula": "Rb2FePu3O12", "space_group": "C2/m", "property": "magnetic ground state among collinear orders", "method": {"name": "r²SCAN+U (U = 2.5 eV on Fe and 1 eV on Pu)", "program": "dft", "known_error": "On oxides and halides with a U in our tests, it told rightly whether a magnet has a net moment or is an antiferromagnet in 158 of 184, missed measured ordered moments by 0.3 μB on average, and gave an order to 10 of 11 that really have none."}, "notes": ["The moments are spins alone, and a site's is that within a sphere whose radius is about 0.4 of its atom's shortest bond.", "A label such as Pu1 counts that element's sites, in the structure's order.", "The values with spin–orbit coupling rest on a further run, with no atom moved and the spins started along c. All the others leave it out. A small change in an actinide's spin doesn't show that the coupling matters little.", "The moments on plutonium are the spins alone, without the orbital moment, which opposes the spin and is usually as large or larger. The real moments on plutonium, and their order, may be quite different, or they may vanish.", "In our tests on oxides, the gap in r²SCAN with a U missed measured ones by 0.5 eV on average, and was about as often too wide as too narrow.", "With spin–orbit coupling a gap in r²SCAN+U is usually too narrow, so it needn't be nearer the real one than the gap without.", "With a U, an order of the d orbitals can distort a crystal far more than it really does."], "caution": "Some of these results are doubtful; see the notes after them.", "structure": {"cell": {"a": 12.564, "b": 7.868, "c": 7.3, "beta": 120.85}, "sites": [["Rb", "4i", 0.3772, 0, 0.6576], ["Fe", "2a", 0, 0, 0], ["Pu", "2c", 0, 0, 0.5], ["Pu", "4e", 0.25, 0.25, 0], ["O", "4i", 0.0643, 0, 0.318], ["O", "4i", 0.3202, 0, 0.0454], ["O", "8j", 0.12, 0.1806, 0.0529], ["O", "8j", 0.1421, 0.2066, 0.6957]], "relaxed_in": "r²SCAN+U (U = 2.5 eV on Fe and 1 eV on Pu)", "starting_structure": "a calculated one from the Alexandria database"}, "values": {"magnetic_order": "ferromagnetic", "kind_of_order_is_decided_in_this_method": true, "net_moment_μB_per_formula_unit": 10.0, "magnetisation_T": 0.38, "site_moments_μB": {"Fe": 3.9, "Pu1": 2.61, "Pu2": 1.36, "O1": -0.11, "O4": -0.1, "O2": -0.1}, "with_spin_orbit": {"sizes_of_spin_moments_μB": {"Fe": 3.9, "Pu": {"from": 1.26, "to": 2.48}}, "net_spin_moment_μB_per_formula_unit": 9.81}, "without_it_on_the_same_k_points": {"sizes_of_spin_moments_μB": {"Fe": 3.9, "Pu": {"from": 1.36, "to": 2.61}}, "net_spin_moment_μB_per_formula_unit": 10.0}, "list_of_orders": [{"order": "parallel spins", "energy_meV_per_magnetic_atom": 0}, {"order": "spins opposed in none of the Fe–Pu1 pairs at 3.65 Å, 1/8 of the Fe–Pu2 pairs at 3.71 Å and 1/8 of the Pu1–Pu2 pairs at 3.91 Å", "energy_meV_per_magnetic_atom": 7.4}, {"order": "spins opposed in none of the Fe–Pu1 pairs at 3.65 Å, 1/4 of the Fe–Pu2 pairs at 3.71 Å and 1/4 of the Pu1–Pu2 pairs at 3.91 Å", "energy_meV_per_magnetic_atom": 14.8}, {"order": "spins opposed in none of the Fe–Pu1 pairs at 3.65 Å, all of the Fe–Pu2 pairs at 3.71 Å and all of the Pu1–Pu2 pairs at 3.91 Å", "energy_meV_per_magnetic_atom": 54}, {"order": "Fe opposed to Pu (spins opposed in all of the Fe–Pu1 pairs at 3.65 Å, all of the Fe–Pu2 pairs at 3.71 Å and none of the Pu1–Pu2 pairs at 3.91 Å)", "energy_meV_per_magnetic_atom": 74}]}, "ground_state": {"method": "r²SCAN+U", "program": "dft", "energy_above_hull_meV_per_atom": 101}, "notes_on_the_results": {"notes": ["By their coarse meshes of k-points, the list's energies can be several meV off.", "The crystal's relaxation began in space group R-3m with 18 atoms in the primitive cell, and didn't keep that symmetry.", "The pairs that O bridges at over 140° are Fe–O–Pu at 3.71 Å (144°).", "This is the lowest state found from 19 collinear starts. The list's distances and energies, per Fe or Pu atom, are from rougher runs with fewer k-points, on the structure relaxed from parallel spins. With the two compared states relaxed and with the full k-points, the best other state of short period (spins opposed in none of the Fe–Pu1 pairs at 3.65 Å, 1/4 of Fe–Pu2 at 3.71 Å and 1/4 of Pu1–Pu2 at 3.91 Å) lies 12.9 meV per Fe or Pu atom higher. An order that turns over less often, as with two layers up and two down, or unevenly, as with one spin in four, lies closer to parallel spins, at +6.4 meV per Fe or Pu atom with the full k-points, but isn't counted as the best other state. The list leaves out further states, from +22 up.", "The electrons with a U may settle in several states, and this is the lowest that a search found in this cell. The orbitals with a U have less symmetry than the starting structure, and the atoms were free to follow. A run that starts from free atoms' orbitals, with high parallel spins, ends instead in a metal. That lies 5 meV per atom above the lowest state that a search of the orbitals finds, with both on a starting guess that a learned potential had relaxed and DFT hadn't."]}}